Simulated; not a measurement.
{"formula": "CsGeCl3", "space_group": "R3m", "property": "band gap", "method": {"name": "HSE06, without phonons or spin–orbit coupling, but for the values that name the coupling", "program": "dft", "known_error": "In our tests on 31 oxides and halides of Zn, Cd, Ga, In, Ge, Sn or Sb, HSE06's gap was nearly always narrower than the measured one, by 0.55 eV on average."}, "notes": ["If this is a halide perovskite, its gap with the coupling is far too narrow: in our tests by 0.5 eV with germanium, and in static cubic cells by 1.1 to 2.1 with tin and 1.5 with lead.", "Coordinates of k are in the reciprocal axes of the conventional cell."], "structure": {"cell": {"a": 7.573, "c": 9.294}, "sites": [["Cs", "3a", 0, 0, 0], ["Ge", "3a", 0, 0, 0.4859], ["Cl", "9b", 0.1534, 0.8466, 0.3485]], "relaxed_in": "r²SCAN+rVV10", "starting_structure": "a calculated one from the Materials Project"}, "values": {"band_gap_eV": 2.43, "gap_type": "direct", "valence_top_at": "zone-boundary point k = (0, 0, 1.5)", "conduction_bottom_at": "zone-boundary point k = (0, 0, 1.5)", "least_direct_gap_eV": 2.43, "band_gap_with_spin_orbit_eV": 2.34}, "ground_state": {"method": "r²SCAN+rVV10", "program": "dft", "energy_above_hull_meV_per_atom": 0, "band_gap_eV": 1.99, "magnetic_order": "none"}, "notes_on_the_results": {"notes": ["The gap with spin–orbit coupling is HSE06's, less the 0.09 eV that the coupling takes from the gap in r²SCAN on this structure."]}, "run_times": {"this_property": ["HSE06 single point with band energies (5 atoms, 54 k-points, bands at 1 k-point): 11 s on 16 vCPUs (AMD EPYC).", "r²SCAN single point, 2 runs (5 atoms): 6 s (54 k-points) and 9 s (256 k-points) on 4 vCPUs (AMD EPYC).", "r²SCAN single point with band energies, 2 runs (5 atoms, 54 k-points): 7 s (bands at 17 k-points) and 9 s (bands at 69 k-points) on 4 vCPUs (AMD EPYC).", "r²SCAN+SOC single point with band energies (5 atoms, 54 k-points, with a search for the band edges over many further k-points): 11 s on 16 vCPUs (AMD EPYC).", "Together these used 7.9 vCPU-minutes.", "Of these, the runs added for a study of the band edges with spin–orbit coupling (methods run: r²SCAN, r²SCAN+SOC) used 5.0 vCPU-minutes.", "A calculation may also rest on runs that weren't added for it."]}}